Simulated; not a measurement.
{"formula": "NpNiSn", "space_group": "Pnma", "property": "relaxed structure and formation energy", "method": {"name": "r²SCAN", "program": "dft", "known_error": "On compounds of Pa to Cm in our tests, with or without rVV10, it missed over 50 measured formation enthalpies by 0.07 to 0.08 eV per atom and 147 volumes by 2.2% on average."}, "notes": ["A learned potential took the relaxation's first steps, and DFT finished it. No distortion of lower symmetry was looked for, except any that an order of spins or orbitals brings, so the crystal may be unstable against one.", "The values with spin–orbit coupling rest on a further run, with no atom moved and the spins started along c. All the others leave it out. With Pa to Cm we haven't tested the coupling's effect on the formation energy, which can differ much between functionals.", "The hull is built from a list of measured and predicted phases of these elements, in the same method. Most of those were relaxed by a learned potential and then loosely by DFT, which in a few left the potential's cell as it was.", "In our tests the cohesive energies of 22 transition metals missed by 0.4 eV per atom on average, and a compound carries its elements' errors in proportion.", "In our tests the cohesive energies of Th to Cm missed by up to 1 eV per atom.", "The states at the Fermi level are averaged over about 0.1 eV.", "r²SCAN puts grey tin, the reference for Sn, about 0.1 eV per atom too far below white tin, the metal (against the real difference in Mehl et al., arXiv:2010.07168). So a metal's formation energy can be about 0.1 eV too high for each Sn atom, as our fit to measured intermetallics also finds, with a wide scatter. That changes its energy above the hull only where elemental Sn is a competing phase.", "A partly filled 5f shell has several states in r²SCAN, and a calculation can end in one that is up to 0.1 eV per atom above the lowest, with another gap and another ranking of the magnetic orders. In our tests, r²SCAN's volumes for metals with moments on uranium, plutonium or americium ran from 6% too small to 15% too large.", "The moments on neptunium are the spins alone, without the orbital moment, which opposes the spin and is usually as large or larger. The real moments on neptunium, and their order, may be quite different, and in many such metals they vanish.", "Neptunium has no stable isotope, so this crystal is radioactive.", "DFT can miss strong correlation in the 5f bands of neptunium, so the real states at the Fermi level may be quite different.", "r²SCAN can give a metal moments that are too large, or that the real one lacks, and can choose the wrong order."], "caution": "Some of these results are doubtful; see the notes after them.", "values": {"formation_energy_eV_per_atom": -0.486, "energy_above_hull_meV_per_atom": 0, "cohesive_energy_eV_per_atom": 4.58, "band_gap_eV": 0.0, "states_at_fermi_level_per_eV_per_atom": 0.68, "unenhanced_sommerfeld_coefficient_mJ_per_K2_per_mol_of_atoms": 1.61, "density_g_per_cm3": 10.99, "volume_Å3_per_atom": 20.87, "magnetic_order": "antiferromagnetic", "kind_of_order_is_decided_in_this_method": true, "net_moment_μB_per_formula_unit": 0.0, "formation_energy_with_spin_orbit_eV_per_atom": -0.444, "band_gap_with_spin_orbit_eV": 0.0, "states_at_fermi_level_with_spin_orbit_per_eV_per_atom": 0.71, "dimensions_of_bonding": 3, "is_polar": false, "nearest_neighbours_Å": {"Ni–Sn": 2.57, "Np–Ni": 2.88}, "neighbours": {"Np": "6 Ni (4 at 2.88 to 3.21 and 2 at 3.62 Å), 6 Sn at 3.18 to 3.36 Å and 2 Np at 3.56 Å", "Ni": "4 Sn (1 at 2.57, 2 at 2.63 and 1 at 2.71 Å) and 6 Np (4 at 2.88 to 3.21 and 2 at 3.62 Å)", "Sn": "4 Ni (1 at 2.57, 2 at 2.63 and 1 at 2.71 Å) and 6 Np at 3.18 to 3.36 Å"}, "shortest_distances_of_other_pairs_Å": {"Ni–Ni": 3.7, "Sn–Sn": 3.85}, "lowest_mixture_of_other_formulas": [{"formula": "Np3Ni3Sn4", "space_group": "I-43d", "share_of_atoms": 0.667, "formation_energy_eV_per_atom": -0.448, "structure_is_by_analogy": true}, {"formula": "Np2Ni2Sn", "space_group": "P4/mbm", "share_of_atoms": 0.333, "formation_energy_eV_per_atom": -0.41, "structure_is_by_analogy": true}], "energy_above_that_mixture_meV_per_atom": -50}, "structure": {"cell": {"a": 7.557, "b": 4.618, "c": 7.176}, "sites": [["Np", "4c", 0.0319, 0.25, 0.1858], ["Ni", "4c", 0.3223, 0.25, 0.9257], ["Sn", "4c", 0.1807, 0.25, 0.6003]], "relaxed_in": "r²SCAN", "before_relaxation": {"source": "a calculated one from the Materials Project", "left_out_as_compressed": true, "compared_with": "the relaxed cell, which is over 3% larger"}}, "measured": ["The measured magnetic order of its Np atoms is antiferromagnetic, at low temperature (Javorsky et al., Journal of Alloys and Compounds, 1999).", "The measured Néel temperature of its Np atoms is 37 K (Javorsky et al., Journal of Alloys and Compounds, 1999).", "A real order can be non-collinear, or repeat over a longer distance than any of the few arrangements that are calculated."], "notes_on_the_results": {"notes": ["The formation energy is relative to α-Np, ferromagnetic fcc Ni and grey Sn.", "Another structure of this formula, one built by analogy in space group F-43m, lies 44 meV per atom above the crystal.", "A distortion to a lower symmetry strains the crystal by up to 0.4% and shifts atoms by up to 0.01 Å, which is averaged out in the structure that is given."]}, "run_times": {"relaxation_and_ground_state": ["r²SCAN single point (12 atoms, 54 k-points, spin-polarised): 1.7 min on 4 vCPUs (AMD EPYC).", "r²SCAN single point, 23 runs (spin-polarised): from 65 s (12 atoms, 210 k-points, light settings) to 13 min (24 atoms, 96 k-points, light settings) on 16 vCPUs (AMD EPYC), summing to 77 min.", "r²SCAN relaxation, 7 runs (spin-polarised): from 6.2 min (12 atoms, 160 k-points, 11 steps) to 43 min (24 atoms, 72 k-points, 14 steps) on 16 vCPUs (AMD EPYC), summing to 2.6 h.", "r²SCAN single point with band energies (12 atoms, 350 k-points, bands at 454 k-points, spin-polarised): 8.2 min on 16 vCPUs (AMD EPYC).", "r²SCAN single point with density of states (12 atoms, 90 k-points, 720-point k-mesh for the density of states, spin-polarised): 2.5 min on 16 vCPUs (AMD EPYC).", "r²SCAN+SOC single point with density of states (12 atoms, 90 k-points, 720-point k-mesh for the density of states): 14 min on 16 vCPUs (AMD EPYC).", "Together these used 68 vCPU-hours."]}}